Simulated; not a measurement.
{"formula": "IrSbS", "space_group": "P2_13", "property": "Seebeck coefficient against doping and temperature", "of": {"carriers": "electrons"}, "method": {"name": "Boltzmann equation at a constant relaxation time, on HSE06's bands with spin–orbit coupling, as our own script fitted them to its levels and r²SCAN's", "program": "The DFT code and BoltzTraP2 26.3.1"}, "notes": ["BoltzTraP2 interpolated the bands from 243 k-points that symmetry leaves distinct, and misses further points near the edges by about 3 meV.", "Each mass is that of one parabolic band with as many electrons and the same conductivity or Seebeck coefficient.", "While one sign of carrier conducts, the coefficient depends on how the relaxation time changes with energy, and not on its length. The second set of values has scattering in proportion to the density of states, which in doped crystals missed measurements by more, nearly always falling short, and sometimes had the wrong sign.", "Doping only moves the Fermi level in the static crystal's bands, which is crude at 10²¹ per cm³. Phonon drag and polarons are left out, and whether the crystal can be so doped or so heated isn't calculated.", "The remaining notes are on the crystal's structure and ground state.", "The gap in r²SCAN is typically 20 to 30% too narrow, by our tests.", "With spin–orbit coupling a gap in r²SCAN is usually too narrow, so it needn't be nearer the real one than the gap without."], "caution": "Some of these results are doubtful; see the notes after them.", "values": {"net_doping_per_cm3": [1e+18, 1e+19, 1e+20, 1e+21], "seebeck_coefficient_microvolt_per_K": {"300 K": [-659, -461, -268, -113], "600 K": [-762, -564, -368, -184], "900 K": [-810, -612, -414, -221]}, "seebeck_coefficient_with_scattering_by_density_of_states_microvolt_per_K": {"300 K": [-598, -400, -208, -71], "600 K": [-708, -510, -315, -146], "900 K": [-771, -573, -376, -192]}, "conductivity_over_relaxation_time_1e18_per_ohm_m_s": {"300 K": [0.021, 0.21, 2.0, 17], "600 K": [0.017, 0.17, 1.7, 16], "900 K": [0.016, 0.16, 1.6, 15]}, "fermi_level_above_the_conduction_band_bottom_eV": {"300 K": [-0.14, -0.08, -0.01, 0.08], "600 K": [-0.33, -0.22, -0.09, 0.05], "900 K": [-0.55, -0.37, -0.19, 0.01]}, "conductivity_mass_in_electron_masses": {"300 K": [1.3, 1.3, 1.4, 1.7], "600 K": [1.6, 1.6, 1.6, 1.8], "900 K": [1.8, 1.8, 1.8, 1.9]}, "seebeck_mass_in_electron_masses": {"300 K": [3.6, 3.6, 3.6, 4.2], "600 K": [4.0, 4.0, 4.0, 4.2], "900 K": [3.9, 3.9, 3.9, 3.8]}, "highest_power_factor_over_relaxation_time_1e10_W_per_m_K2_s": {"300 K": 21, "600 K": 54, "900 K": 74}, "doping_at_that_power_factor_per_cm3": {"300 K": 1e+21, "600 K": 1e+21, "900 K": 1e+21}, "seebeck_coefficient_at_that_power_factor_microvolt_per_K": {"300 K": -113, "600 K": -184, "900 K": -221}, "gap_of_these_bands_eV": 2.07}, "structure": {"cell": {"a": 6.073}, "sites": [["Ir", "4a", 0.0119, 0.0119, 0.0119], ["Sb", "4a", 0.3779, 0.3779, 0.3779], ["S", "4a", 0.6164, 0.6164, 0.6164]], "relaxed_in": "r²SCAN", "starting_structure": "a calculated one from the Materials Project"}, "ground_state": {"method": "r²SCAN", "program": "dft", "energy_above_hull_meV_per_atom": 0, "magnetic_order": "none"}, "notes_on_the_results": {"notes": ["The bands are r²SCAN's, corrected by a fit to HSE06's own levels at 34 k-points. Near the edges the fit misses a point that is left out of it by about 6 meV, on average.", "The bands have a gap of 2.07 eV, against a gap of 1.59 eV in r²SCAN with spin–orbit coupling.", "Within 0.3 eV of their bottom, the conduction bands have minima at a point near k = (0.22, 0.18, 0) (12 valleys, with one spin), at Γ (one valley, with one spin, 0.07 eV higher), at a point near k = (0.23, 0.17, 0) (12 valleys, with one spin, 0.08 eV higher), at a point near k = (0.45, 0.45, 0.45) (one valley, with one spin, 0.08 eV higher) and further off at other points. Here k is in the reciprocal axes of the conventional cell. Valleys with a barrier of under 15 meV between them count as one. Where the coupling parts the spins, a valley that is named for a point may lie beside it.", "The highest power factor is sought among the dopings of 10¹⁷ to 10²¹ per cm³ that give the coefficient the carriers' own sign, and leave the Fermi level within 0.5 eV of the gap. At 300, 600 and 900 K it is still rising at one of those limits."], "on_the_method": {"known_error": "In our only tests with gaps over 1 eV in r²SCAN, on three oxides and TiCoSb, whose gaps reach 2.2 eV, it fell short of all 14 measured coefficients, typically by a third."}}, "run_times": {"this_property": ["r²SCAN+SOC single point with band energies, 7 runs (12 atoms, 54 k-points): from 13 s (bands at 8 k-points) to 44 s (bands at 65 k-points) on 16 vCPUs (AMD EPYC), summing to 3.5 min.", "r²SCAN+SOC single point with band energies, 2 runs (12 atoms, 54 k-points, bands at 4 k-points): 28 to 33 s each on 4 vCPUs (AMD EPYC).", "Gaussian-process model of a hybrid's correction to the bands, 3 runs: 2 to 3 s each on 4 vCPUs (AMD EPYC), summing to 8 s.", "HSE06+SOC single point with band energies, 3 runs (12 atoms, 3×3×3 k-mesh, light settings): from 4.4 min (bands at 9 k-points) to 5.8 min (bands at 12 k-points) on 16 vCPUs (AMD EPYC), summing to 16 min.", "BoltzTraP2, band interpolation and Boltzmann transport (12 atoms, 20 bands, 243 irreducible k-points): 18 s on 4 vCPUs (AMD EPYC).", "BoltzTraP2, band interpolation and search for valleys (12 atoms, 20 bands, 243 irreducible k-points): 11 s on 4 vCPUs (AMD EPYC).", "Together these used 5.2 vCPU-hours."]}}